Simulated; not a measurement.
{"material": "amorphous SiO₂/largely crystalline HfO₂ with an oxide layer of 50% Dy and 50% Sm", "family": "dipole layers between amorphous silica and largely crystalline hafnia", "design": {"dopant": "Dy", "codopant": "Sm", "share": 50}, "added_cations_1e14_per_cm2": {"Dy": 3.63, "Sm": 3.63}, "method": "Learned potentials made this structure. NEP89 quenched the two films, and PET-MAD relaxed them, and then, with every mass set to 25 u, melted the middle of the stack at 5000 K, held it at 3200 K for 4.5 ps, cooled it to 1400 K in 9 ps and then to 100 K, and relaxed it. r²SCAN in our DFT code at 500 eV (PAW, Γ point, dipole correction) then relaxed it for up to 12 steps, towards 0.12 eV/Å. Atoms tagged 0 stayed where the potentials put them, and those tagged 2 moved as one body. The undoped stacks' and crystalline oxides' values were calculated beforehand in our DFT code, with the same PAW files. A threshold shift is the vacuum step of a blank, which is the same stack with a layer of HfO₂, less this stack's. The learned potential is poor for open 4f shells, so it melted Y in place of Dy, and only the DFT relaxation tells the two apart. There Dy is trivalent, with its 4f electrons held in the core, so their levels are left out of the gap. The learned potential is poor for open 4f shells, so it melted Y in place of Sm, and only the DFT relaxation tells the two apart. There Sm is trivalent, with its 4f electrons held in the core, so their levels are left out of the gap.", "check_against_measurements": "This method missed its check: for six elements, differences between mean shifts were 0.32 V off, where 0.25 was allowed and predicting no change gives 0.44. That supports a large change's direction, and not its size. The other quantities are unchecked. Measured with Dy alone, in other stacks: about −0.25 V from a 1 nm cap, of which an unknown share reached the interface (Van Elshocht et al., Journal of Vacuum Science and Technology B 27, 209, 2009). No measured shift was compared for Sm.", "limits": "There is no silicon channel, gate metal or fixed charge, and the layer was put at the interface by hand. The potentials have no explicit long-range electrostatics. PET-MAD's energies favour large dipoles more than r²SCAN's do, so it probably exaggerates differences between layers. The slab's free faces can set its gap. The melt's height is fixed by an assumed volume for each oxide, which the added thickness mostly repeats.", "note": "This is one small glass. Its step scatters from glass to glass by 0.6 to 1.2 V, depending on the layer, so only the mean of many is a prediction. A state's shares are as our DFT code divides it among the atoms, and another division would give other shares.", "caution": "Some of these results are doubtful; see the notes after them.", "zero_of_the_shifts": "The blank only adds HfO₂ to HfO₂, which should shift nothing, yet its vacuum step lies 0.26 ± 0.05 V from that of the stack with no layer, for an unknown cause. So the zero of these shifts is unsure by about that much, and those from the blank were mostly more negative than the measured ones.", "threshold_shift_of_all_cells_V": {"mean": -0.524, "standard_error": 0.077, "cells": 128, "mean_from_the_stack_with_no_layer": -0.259}, "r2SCAN": {"vacuum_step_hafnia_less_silica_eV": -0.502, "slab_gap_eV": 4.233, "highest_filled_state_shares": {"O": 0.96, "Si": 0.0, "Hf": 0.04, "Dy": 0.0, "Sm": 0.0}, "lowest_empty_state_shares": {"O": 0.4, "Si": 0.0, "Hf": 0.52, "Dy": 0.07, "Sm": 0.01}, "threshold_shift_V": -1.12, "largest_force_left_eV_per_angstrom": 0.106, "dopants": {"Dy": {"effective_coordination_number": 5.12, "oxygen_bond_angstrom": 2.25, "share_of_its_oxygens_on_Si": 0.11, "share_of_its_oxygens_on_Hf": 0.84}, "Sm": {"effective_coordination_number": 5.36, "oxygen_bond_angstrom": 2.305, "share_of_its_oxygens_on_Si": 0.58, "share_of_its_oxygens_on_Hf": 0.47}}, "Si_O_Si_bridges": 43, "oxygens_on_one_Si": 10, "O_O_bonds": 0}, "structure_from_the_learned_potentials": {"cell_angstrom": [10.5, 10.5, 29.0], "elements": "O Si O Si O O O Si Si Si Si O O O O O O O Si O O O O O O O O Si Si O O O Si Si Si Si O O O O O Si O Si Si O O Si O O O Si Si Si O O Si O O O O O O O O O O Si Si O O Si O O O O Hf O Hf O Hf O O O O O O O Hf O O O O Hf O Hf Hf Hf Hf Hf O O O O O O O O Hf Hf O O O O O O O O Hf Hf O O Hf O Hf O O Hf O Hf O Hf O O Hf O Hf O Hf Hf O Hf O O Dy Dy O O Dy O Sm O Dy O O O Sm Sm O Sm O O O O", "tags": "11100011011101111000110011011101001011001111000111100000000100000100000112211211111112122112122122112222121111211122211212222222211211212212112211111111111111111111", "positions_angstrom": [[9.264, 7.275, 12.107], [3.354, 2.352, 12.118], [6.327, 2.902, 9.612], [8.991, 2.382, 6.329], [5.299, 9.043, 7.228], [9.316, 6.219, 5.243], [4.921, 2.41, 12.387], [8.242, 0.662, 11.671], [4.609, 7.704, 7.811], [2.215, 5.097, 11.383], [8.372, 5.422, 14.533], [5.702, 7.707, 11.71], [9.418, 9.768, 7.591], [5.89, 6.35, 17.23], [6.897, 5.496, 9.348], [3.289, 6.379, 11.477], [4.482, 5.03, 9.371], [3.86, 3.095, 8.117], [1.38, 1.75, 6.688], [6.755, 5.609, 5.236], [2.538, 1.431, 13.18], [4.627, 7.534, 9.445], [10.026, 8.776, 5.242], [5.055, 3.831, 5.977], [6.785, 5.632, 14.29], [8.302, 1.344, 10.185], [8.08, 2.36, 7.683], [4.808, 6.668, 10.865], [9.658, 5.805, 11.747], [1.16, 8.905, 12.326], [10.437, 7.407, 7.441], [6.941, 10.164, 11.688], [5.292, 5.45, 5.909], [2.692, 6.386, 6.26], [2.614, 0.876, 9.427], [8.342, 5.941, 8.869], [5.639, 5.127, 11.391], [9.291, 5.461, 10.142], [0.071, 2.704, 6.602], [8.96, 0.892, 5.625], [2.053, 4.569, 9.832], [6.248, 8.991, 12.599], [0.757, 5.524, 11.892], [0.479, 9.558, 11.026], [9.948, 10.167, 6.093], [8.339, 5.241, 7.428], [8.464, 3.611, 5.41], [7.328, 1.706, 8.959], [9.663, 10.304, 11.785], [1.591, 10.417, 10.225], [2.764, 3.88, 12.267], [4.161, 2.634, 6.595], [5.199, 0.071, 7.743], [8.218, 5.172, 5.809], [0.951, 0.298, 6.09], [2.693, 2.35, 5.923], [10.4, 7.28, 5.81], [2.547, 5.174, 7.353], [3.906, 0.121, 8.722], [10.353, 8.633, 9.836], [8.208, 7.57, 8.71], [5.4, 6.366, 7.276], [3.919, 6.022, 5.226], [6.625, 0.3, 8.451], [1.715, 1.569, 8.252], [3.12, 1.915, 10.552], [4.995, 1.237, 6.617], [9.597, 8.398, 8.441], [3.162, 4.442, 8.681], [3.12, 7.67, 7.154], [1.366, 6.71, 5.409], [5.896, 4.43, 9.904], [7.916, 8.956, 19.308], [1.858, 9.673, 23.77], [1.859, 6.175, 23.774], [1.513, 0.962, 17.47], [9.776, 4.56, 19.539], [1.857, 2.672, 23.77], [8.476, 9.773, 17.217], [8.415, 4.37, 15.834], [4.234, 0.908, 19.671], [0.205, 6.26, 20.16], [0.287, 2.38, 15.301], [5.594, 9.835, 20.039], [6.584, 2.583, 14.897], [4.263, 4.425, 21.76], [9.117, 10.212, 15.389], [9.513, 4.43, 21.759], [3.009, 7.924, 23.346], [3.28, 2.703, 19.238], [9.466, 0.624, 18.502], [9.517, 7.923, 21.761], [6.812, 8.713, 17.012], [3.006, 0.923, 23.343], [6.784, 0.926, 21.957], [0.488, 6.78, 16.408], [0.423, 9.673, 22.24], [5.674, 6.174, 22.245], [6.086, 7.998, 18.92], [2.832, 9.742, 17.49], [9.51, 0.929, 21.758], [1.538, 4.425, 21.956], [9.55, 9.677, 23.708], [9.548, 2.677, 23.71], [8.343, 6.138, 18.893], [9.551, 6.175, 23.716], [0.093, 4.873, 17.776], [4.448, 0.473, 17.702], [1.984, 1.488, 15.101], [4.654, 4.289, 19.584], [6.788, 4.426, 21.954], [5.711, 2.468, 20.143], [0.34, 2.764, 19.976], [4.967, 9.288, 13.543], [4.26, 0.924, 21.76], [7.11, 6.174, 23.773], [4.3, 9.676, 23.718], [0.965, 7.834, 14.824], [3.593, 6.616, 17.075], [8.255, 0.925, 23.342], [0.218, 9.529, 20.139], [4.3, 6.172, 23.714], [8.26, 7.924, 23.344], [1.543, 7.924, 21.954], [3.006, 4.422, 23.344], [7.107, 2.677, 23.771], [6.79, 7.923, 21.956], [5.67, 2.676, 22.244], [7.109, 9.673, 23.771], [0.743, 0.84, 19.329], [7.398, 8.553, 13.661], [5.671, 9.674, 22.245], [8.164, 3.504, 18.902], [4.008, 7.296, 15.232], [0.42, 2.675, 22.241], [5.614, 6.151, 19.988], [8.258, 4.425, 23.344], [1.534, 0.924, 21.954], [7.359, 4.928, 17.572], [0.422, 6.176, 22.244], [1.966, 7.858, 17.384], [9.607, 7.909, 19.591], [4.265, 7.93, 21.763], [4.297, 2.674, 23.712], [5.362, 2.073, 16.52], [2.842, 8.598, 13.847], [3.255, 2.687, 15.963], [2.579, 10.322, 19.488], [1.95, 3.682, 17.518], [7.323, 1.079, 17.269], [6.129, 7.619, 15.206], [8.178, 1.776, 12.842], [7.697, 1.421, 19.501], [9.867, 8.189, 17.575], [2.065, 5.524, 16.216], [8.91, 4.855, 13.015], [8.681, 1.887, 15.2], [9.686, 8.588, 13.726], [2.642, 10.088, 15.473], [6.548, 3.508, 13.02], [4.282, 8.304, 18.094], [3.284, 5.193, 18.504], [5.713, 3.795, 17.851], [9.162, 6.708, 15.127]]}, "structure_after_r2SCAN": {"cell_angstrom": [10.5, 10.5, 29.0], "elements": "O Si O Si O O O Si Si Si Si O O O O O O O Si O O O O O O O O Si Si O O O Si Si Si Si O O O O O Si O Si Si O O Si O O O Si Si Si O O Si O O O O O O O O O O Si Si O O Si O O O O Hf O Hf O Hf O O O O O O O Hf O O O O Hf O Hf Hf Hf Hf Hf O O O O O O O O Hf Hf O O O O O O O O Hf Hf O O Hf O Hf O O Hf O Hf O Hf O O Hf O Hf O Hf Hf O Hf O O Dy Dy O O Dy O Sm O Dy O O O Sm Sm O Sm O O O O", "tags": "11100011011101111000110011011101001011001111000111100000000100000100000112211211111112122112122122112222121111211122211212222222211211212212112211111111111111111111", "positions_angstrom": [[9.153, 7.143, 11.92], [3.247, 2.304, 12.1], [6.347, 2.878, 9.632], [8.991, 2.382, 6.329], [5.299, 9.043, 7.228], [9.316, 6.219, 5.243], [4.79, 2.226, 12.457], [8.332, 0.571, 11.555], [4.609, 7.704, 7.811], [2.254, 5.104, 11.386], [8.49, 5.234, 14.305], [5.861, 7.602, 11.603], [9.418, 9.768, 7.591], [6.003, 6.05, 16.91], [6.909, 5.501, 9.381], [3.34, 6.387, 11.495], [4.507, 5.04, 9.312], [3.86, 3.095, 8.117], [1.38, 1.75, 6.688], [6.755, 5.609, 5.236], [2.293, 1.354, 12.995], [4.605, 7.532, 9.436], [10.026, 8.776, 5.242], [5.055, 3.831, 5.977], [6.914, 5.412, 14.014], [8.389, 1.346, 10.115], [8.08, 2.36, 7.683], [4.856, 6.62, 10.822], [9.695, 5.714, 11.609], [1.242, 8.782, 12.172], [10.437, 7.407, 7.441], [6.996, 10.121, 11.46], [5.292, 5.45, 5.909], [2.692, 6.386, 6.26], [2.634, 0.897, 9.409], [8.342, 5.941, 8.869], [5.591, 5.051, 11.357], [9.372, 5.356, 10.006], [0.071, 2.704, 6.602], [8.96, 0.892, 5.625], [2.081, 4.59, 9.838], [6.324, 8.972, 12.426], [0.806, 5.597, 11.825], [0.564, 9.51, 10.933], [9.948, 10.167, 6.093], [8.339, 5.241, 7.428], [8.464, 3.611, 5.41], [7.348, 1.691, 8.95], [9.746, 10.232, 11.654], [1.654, 10.389, 10.168], [2.763, 3.874, 12.265], [4.161, 2.634, 6.595], [5.199, 0.071, 7.743], [8.218, 5.172, 5.809], [0.951, 0.298, 6.09], [2.693, 2.35, 5.923], [10.4, 7.28, 5.81], [2.547, 5.174, 7.353], [3.906, 0.121, 8.722], [10.435, 8.574, 9.773], [8.208, 7.57, 8.71], [5.4, 6.366, 7.276], [3.919, 6.022, 5.226], [6.625, 0.3, 8.451], [1.715, 1.569, 8.252], [3.098, 1.98, 10.493], [4.995, 1.237, 6.617], [9.597, 8.398, 8.441], [3.162, 4.442, 8.681], [3.12, 7.67, 7.154], [1.366, 6.71, 5.409], [5.897, 4.411, 9.875], [8.106, 8.711, 19.022], [2.013, 9.351, 23.398], [2.014, 5.853, 23.402], [1.654, 0.54, 17.138], [9.905, 4.257, 19.199], [2.011, 2.35, 23.398], [8.657, 9.496, 16.984], [8.55, 4.192, 15.59], [4.389, 0.565, 19.307], [0.365, 5.94, 19.803], [0.524, 2.32, 15.444], [5.751, 9.498, 19.696], [6.704, 2.433, 14.802], [4.418, 4.103, 21.388], [9.412, 10.056, 15.227], [9.668, 4.108, 21.387], [3.164, 7.602, 22.973], [3.409, 2.327, 18.84], [9.649, 0.382, 18.18], [9.671, 7.601, 21.389], [6.992, 8.428, 16.785], [3.16, 0.601, 22.97], [6.939, 0.604, 21.585], [0.638, 6.437, 16.136], [0.578, 9.351, 21.868], [5.829, 5.852, 21.872], [6.25, 7.708, 18.625], [2.983, 9.348, 17.173], [9.664, 0.607, 21.386], [1.693, 4.103, 21.584], [9.704, 9.355, 23.336], [9.702, 2.355, 23.338], [8.45, 5.878, 18.616], [9.706, 5.853, 23.344], [0.179, 4.657, 17.432], [4.594, 0.069, 17.358], [2.014, 1.142, 14.971], [4.727, 3.959, 19.242], [6.943, 4.104, 21.582], [5.85, 2.14, 19.775], [0.501, 2.485, 19.587], [5.003, 9.219, 13.314], [4.414, 0.602, 21.388], [7.265, 5.852, 23.401], [4.455, 9.354, 23.346], [1.132, 7.426, 14.521], [3.742, 6.248, 16.768], [8.41, 0.603, 22.97], [0.378, 9.218, 19.775], [4.455, 5.85, 23.341], [8.414, 7.602, 22.972], [1.698, 7.602, 21.582], [3.16, 4.1, 22.972], [7.262, 2.355, 23.399], [6.945, 7.601, 21.584], [5.825, 2.354, 21.872], [7.264, 9.351, 23.399], [0.933, 0.526, 19.004], [7.494, 8.638, 13.49], [5.826, 9.352, 21.873], [8.299, 3.2, 18.552], [4.101, 6.954, 14.911], [0.575, 2.353, 21.869], [5.759, 5.798, 19.625], [8.412, 4.103, 22.972], [1.689, 0.602, 21.581], [7.451, 4.673, 17.312], [0.577, 5.854, 21.872], [2.11, 7.47, 17.105], [9.762, 7.591, 19.26], [4.42, 7.608, 21.391], [4.452, 2.352, 23.34], [5.428, 1.785, 16.302], [2.96, 8.247, 13.56], [3.366, 2.31, 15.686], [2.747, 9.968, 19.156], [1.976, 3.37, 17.14], [7.434, 0.767, 17.047], [6.245, 7.418, 14.929], [8.287, 1.62, 12.767], [7.865, 1.111, 19.228], [10.033, 7.907, 17.258], [2.216, 5.171, 15.882], [9.068, 4.676, 12.819], [8.843, 1.754, 15.167], [9.826, 8.444, 13.58], [2.727, 9.72, 15.167], [6.59, 3.301, 12.866], [4.443, 7.947, 17.761], [3.354, 4.86, 18.197], [5.812, 3.531, 17.544], [9.214, 6.537, 14.918]]}, "notes_on_the_results": {"known_limit": "Where our DFT code holds a lanthanide's 4f shell in the core, it uses pslibrary's PAW files with an added f projector. That projector was set by agreement with VASP, so a repeat in VASP isn't wholly independent. "}, "run_times": ["melt and quench of 2 cells with the learned potential PET-MAD, 64 runs (164 atoms): 3,714 to 6,602 s each on 4 vCPUs (AMD EPYC).", "r²SCAN relaxation in our DFT code, 128 runs (164 atoms): 125 to 1,239 s each on 16 vCPUs (AMD EPYC, Intel Xeon).", "HSE06 single point in our DFT code, 4 runs (164 atoms): 522 to 854 s each on 16 vCPUs (AMD EPYC, Intel Xeon)."]}